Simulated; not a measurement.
{"formula": "Y3Rh7Zn2", "space_group": "R-3m", "property": "optical response and colour of a metal", "method": {"name": "r²SCAN", "program": "dft", "known_error": "In our tests on 21 metals, its reflectance near 633 nm missed the measured one by 4 percentage points in the median, but by 19 to 28 in copper, TiN and AuAl₂, and in an earlier test by 38 in VN."}, "notes": ["The spectrum is that of independent particles, without local fields or spin–orbit coupling. The free electrons' damping isn't calculated, but taken as 0.1 eV. The transitions between bands are smeared by 0.1 eV, and their lifetimes, which would smooth peaks and dips, are left out.", "A reflectance is a flat surface's at normal incidence, and the colour is that of its mirror reflection in daylight. They and ε are means over polarisations. The film is free-standing and has that mean ε, and the sunlight is AM1.5G. The sphere is far smaller than the wavelength, and a value for a range is a mean over photon energy.", "The lowest plasmon is taken as the first energy at which ε₁ rises through zero with an ε₂ under 2, or under 5 if that zero is sharp. The strongest peak of energy loss can lie far higher. Over 8 eV ε₁ often grazes zero, so the plasmon can be many eV wide, and another zero could have counted. Its energy hasn't been tested against measurement."], "structure": {"cell": {"a": 5.347, "c": 24.724}, "sites": [["Y", "3a", 0, 0, 0], ["Y", "6c", 0, 0, 0.1404], ["Rh", "3b", 0, 0, 0.5], ["Rh", "18h", 0.1648, 0.8352, 0.2509], ["Zn", "6c", 0, 0, 0.3345]], "relaxed_in": "r²SCAN", "starting_structure": "a calculated one from the Alexandria database"}, "values": {"unscreened_plasma_energy_of_free_electrons_eV": 2.3, "least_unscreened_plasma_energy_over_polarisations_eV": 1.97, "polarisation_of_plasmon_and_onset": "across c", "lowest_plasmon_eV": 10.63, "interband_onset_eV": null, "reflectance_percent": {"450 nm": 60, "550 nm": 63, "633 nm": 64, "650 nm": 63}, "permittivity_at_633_nm": {"ε1": -8.2, "ε2": 27}, "interband_ε2": {"0.5 eV": 110, "0.75 eV": 68, "1 eV": 57, "1.25 eV": 54, "1.5 eV": 42, "2 eV": 26, "3 eV": 14, "5 eV": 6.6}, "plasmonic_quality_−ε1/ε2_at_633_nm": 0.31, "colour_CIELAB": {"L*": 83, "a*": 1, "b*": 3, "C*": 3}, "sunlight_absorbed_by_an_opaque_piece_percent": 34, "daylight_through_a_10_nm_film_percent": 19, "width_of_hyperbolic_range_eV": 0.0, "absorption_of_a_small_sphere_in_water_um2_per_um3": {"400 to 700 nm": 14, "700 to 1350 nm": 3.3}, "mean_interband_ε2_from_800_to_2500_nm": 63}, "ground_state": {"method": "r²SCAN", "program": "dft", "energy_above_hull_meV_per_atom": 10, "magnetic_order": "none"}, "notes_on_the_results": {"notes": ["The free electrons' plasma energy is 2.30 eV (2.4 across c and 2.0 along c). The plasmon is given for light polarised across c, where the crystal conducts best. That polarisation's ε₁ first rises through zero at 0.13 eV, but with an ε₂ of 365 that is too damped to count as a plasmon. The lowest zero that is sharp, or has little loss, is the plasmon at 10.63 eV.", "For light polarised across c, the ε₂ of the transitions between bands is already over 1 at 0.3 eV, the lowest energy that is looked at, so no onset is given. A clear window, in which it stays under 1 just above the plasmon, is looked for only where the plasmon lies under 5 eV.", "At 633 nm, by axis, ε is −4.5 + 24i across c and −15 + 33i along c. Depending on the polarisation, it reflects 60% across c and 71% along c, a contrast of 10 points by the unrounded values.", "The absorption of a small sphere of it in water has no strong, clear peak between 0.5 and 5 eV, but rises to 79 μm² per μm³ by 5 eV. The sphere's plasmon needs ε₁ near −3.5 and a small ε₂.", "From 0.49 eV to 1.01 eV, ε₁ is negative for one polarisation and positive for another, and that is the widest of several such stretches. But to count as hyperbolic it has to be larger in size than ε₂ in both, and no such range is 0.05 eV wide. Within that stretch it comes nearest at 0.72 eV, where ε is −20 + 72i across c and 32 + 77i along c."]}, "run_times": {"this_property": ["r²SCAN single point with independent-particle optics (12 atoms, 320 k-points, 200 bands, k·p interpolation between the k-points): 2.8 min on 4 vCPUs (AMD EPYC)."]}}